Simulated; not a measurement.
{"formula": "TlNiPaS3", "space_group": "Cmcm", "property": "relaxed structure and formation energy", "method": {"name": "r²SCAN", "program": "dft", "known_error": "On compounds of Pa to Cm in our tests, with or without rVV10, it missed over 50 measured formation enthalpies by 0.07 to 0.08 eV per atom and 147 volumes by 2.2% on average. Its competing phases and elements may have used any of our builds. Put on one zero, their energies agreed within 0.13 meV per atom in nine of ten, but about one magnetic run in fifty ended in another state."}, "notes": ["A learned potential took the relaxation's first steps, and DFT finished it. No distortion of lower symmetry was looked for, except any that an order of spins or orbitals brings, so the crystal may be unstable against one.", "The values with spin–orbit coupling rest on a further run, with no atom moved. All the others leave it out. With Pa to Cm we haven't tested the coupling's effect on the formation energy against measurement, and it can differ much between functionals and between programs.", "The hull is built from a list of measured and predicted phases of these elements, in the same method. Most of those were relaxed by a learned potential and then loosely by DFT, which in a few left the potential's cell as it was.", "In our tests the cohesive energies of 22 transition metals missed by 0.4 eV per atom on average, and a compound carries its elements' errors in proportion.", "In our tests the cohesive energies of Th to Cm missed by up to 1 eV per atom.", "Without spin–orbit coupling, which lowers free atoms of Tl, Pb, Bi and Po, the cohesive energy is too high.", "A label such as S1 counts that element's sites, in the structure's order.", "Our list of phases has no other structure of this formula, so none was compared.", "Few compounds of Pa have been made, so a missing competing phase is likelier than usual.", "Protactinium has no stable isotope, so this crystal is radioactive.", "With spin–orbit coupling a gap in r²SCAN is usually too narrow, so it needn't be nearer the real one than the gap without."], "caution": "Some of these results are doubtful; see the notes after them.", "values": {"formation_energy_eV_per_atom": -1.27, "energy_above_hull_meV_per_atom": 0, "cohesive_energy_eV_per_atom": 4.93, "band_gap_eV": 0.59, "gap_is_direct": false, "least_direct_gap_eV": 0.66, "density_g_per_cm3": 7.07, "volume_Å3_per_atom": 23.1, "magnetic_order": "none", "formation_energy_with_spin_orbit_eV_per_atom": -1.249, "band_gap_with_spin_orbit_eV": 0.41, "least_direct_gap_with_spin_orbit_eV": 0.56, "dimensions_of_bonding": 3, "is_polar": false, "nearest_neighbours_Å": {"Ni–S": 2.25, "Pa–S": 2.65, "Tl–S": 3.27}, "neighbours": {"Tl": "8 S (2 at 3.27, 4 at 3.28 and 2 at 3.64 Å)", "Ni": "4 S (2 at 2.25 and 2 at 2.31 Å) and 4 Pa at 3.21 Å [NiS₄ tetrahedron]", "Pa": "6 S (2 at 2.65 and 4 at 2.69 Å), 4 Ni at 3.21 Å and 2 Pa at 3.88 Å [PaS₆ octahedron]", "S1": "2 Ni at 2.31 Å (114° apart), 2 Pa at 2.65 Å and 2 Tl at 3.27 Å", "S2": "1 Ni at 2.25 Å, 2 Pa at 2.69 Å and 3 Tl (2 at 3.28 and 1 at 3.64 Å)"}, "shortest_distances_of_other_pairs_Å": {"Tl–Ni": 3.76, "Tl–Tl": 3.88, "Ni–Ni": 3.88}, "lowest_mixture_of_other_formulas": [{"formula": "Ni3Pa6S14", "space_group": "P3", "share_of_atoms": 0.479, "formation_energy_eV_per_atom": -1.632, "structure_is_from": "Alexandria"}, {"formula": "Tl4PaS4", "space_group": "C2/m", "share_of_atoms": 0.375, "formation_energy_eV_per_atom": -0.994, "structure_is_by_analogy": true}, {"formula": "Ni3S2", "space_group": "R32", "share_of_atoms": 0.104, "formation_energy_eV_per_atom": -0.432, "structure_is_from": "the Materials Project"}, {"formula": "Ni", "share_of_atoms": 0.042}], "energy_above_that_mixture_meV_per_atom": -70}, "structure": {"cell": {"a": 3.88, "b": 14.194, "c": 10.068}, "sites": [["Tl", "4c", 0, 0.2563, 0.25], ["Ni", "4c", 0, 0.5296, 0.25], ["Pa", "4a", 0, 0, 0], ["S", "4c", 0, 0.9415, 0.25], ["S", "8f", 0, 0.378, 0.5679]], "relaxed_in": "r²SCAN", "before_relaxation": {"source": "a calculated one from the Alexandria database", "space_group": "Cmcm", "cell": {"a": 3.898, "b": 14.363, "c": 10.086}, "sites": [["Tl", "4c", 0, 0.2541, 0.25], ["Ni", "4c", 0, 0.5283, 0.25], ["Pa", "4a", 0, 0, 0], ["S", "4c", 0, 0.9406, 0.25], ["S", "8f", 0, 0.3796, 0.5673]]}}, "notes_on_the_results": {"notes": ["With a gap as narrow as this crystal's, r²SCAN can put the wrong valley lowest, as it does in Ge.", "Through its 8 S, Tl shares faces with 2 Tl, edges with 4 Tl, 3 Ni and 6 Pa, and corners with 4 Ni and 4 Pa. Through its 4 S, Ni shares edges with 3 Tl and 4 Pa, and corners with 4 Tl and 2 Ni (Ni–S–Ni 114°). Through its 6 S, Pa shares edges with 6 Tl, 4 Ni and 2 Pa, and corners with 4 Tl and 2 Pa (Pa–S–Pa 143°).", "The formation energy is relative to hcp Tl, ferromagnetic fcc Ni, tetragonal Pa and orthorhombic S₈.", "The relaxed crystal is itself among the listed phases, one from Alexandria.", "No lower state came from starting with parallel spins.", "The band gap is indirect, from Γ to a point near k = (0.41, 0.67, 0). The least direct gap lies at Γ. Here k is in the reciprocal axes of the conventional cell.", "Spin–orbit coupling changes the gap by at most a third, and on average narrows the direct gaps by under a third of the least one, so the bands are taken not to be inverted by it.", "Without spin–orbit coupling, a narrow gap in r²SCAN of a compound of Sb, Te, Hg or Tl can be too wide as well as too narrow."]}, "run_times": {"relaxation_and_ground_state": ["The learned potential PET-OMat, first guess at the structure, which DFT may not use (12 atoms): 15 s on 4 vCPUs (AMD EPYC).", "r²SCAN single point, 5 runs (12 atoms): from 9 s (40 k-points, light settings) to 21 s (48 k-points, spin-polarised) on 4 vCPUs (Intel Xeon), summing to 73 s.", "r²SCAN relaxation, 2 runs (12 atoms): 10 s (144 k-points, 2 steps) and 17 s (80 k-points, 7 steps) on 16 vCPUs (Intel Xeon).", "r²SCAN single point with band energies (12 atoms, 96 k-points, bands at 100 k-points): 10 s on 16 vCPUs (AMD EPYC).", "r²SCAN single point with band energies (12 atoms, 96 k-points, bands at 14 k-points): 13 s on 4 vCPUs (Intel Xeon).", "r²SCAN+SOC single point with band energies, 2 runs (12 atoms, 40 k-points): 12 s (with a search for the band edges over many further k-points) and 13 s (bands at 13 k-points) on 16 vCPUs (Intel Xeon).", "Together these used 23 vCPU-minutes."]}}